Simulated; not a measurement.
{"formula": "TaReSi", "space_group": "P-62m", "property": "plasma frequency and Fermi velocity", "method": {"name": "r²SCAN", "program": "The DFT code and BoltzTraP2 26.3.1", "known_error": "In our tests on 28 metals, its plasma frequencies missed the measured ones by 13% in the median and were mostly too high, most of all in the magnets Fe and FeSn, at 1.7 and 2.6 times the measured."}, "notes": ["BoltzTraP2 interpolated the bands from 800 irreducible k-points. The sums over the Fermi surface are at 300 K, without spin–orbit coupling. The plasma frequency is Drude's, unscreened. All electrons are taken to have one mean free path λ, which isn't calculated. Correlations that make electrons heavier are left out.", "The remaining notes are on the crystal's structure and ground state.", "A real form can lie above another if it is made at high pressure or temperature. DFT can also misrank two forms, as r²SCAN puts rutile above anatase, and hcp Co above bcc."], "caution": "The crystal's structure or ground state is in some doubt; see the notes after the results.", "structure": {"cell": {"a": 6.83, "c": 3.283}, "sites": [["Ta", "3f", 0.4008, 0, 0], ["Re", "3g", 0.7404, 0, 0.5], ["Si", "1a", 0, 0, 0], ["Si", "2d", "1/3", "2/3", 0.5]], "relaxed_in": "r²SCAN", "starting_structure": "a calculated one from the Materials Project"}, "values": {"plasma_frequency_eV": 2.92, "rms_fermi_velocity_1e5_m_per_s": 2.51, "resistivity_times_mean_free_path_1e-16_ohm_m2": 16.9, "lowest_plasma_frequency_eV": 2.35, "highest_plasma_frequency_eV": 3.82, "resistivity_times_mean_free_path_along_best_axis_1e-16_ohm_m2": 12.1, "resistivity_times_mean_free_path_along_worst_axis_1e-16_ohm_m2": 21.1}, "ground_state": {"method": "r²SCAN", "program": "dft", "energy_above_hull_meV_per_atom": 22, "magnetic_order": "none"}, "notes_on_the_results": {"notes": ["The plasma frequency is 2.35 eV in the ab plane and 3.82 along c, with a root mean square of 2.92. On their own k-mesh, these sums have 0.77 states per eV and atom at the Fermi level.", "The resistivity times λ is 21.1 × 10⁻¹⁶ Ω m² in the ab plane and 12.1 along c, with a harmonic mean of 16.9.", "The remaining notes are on the crystal's structure and ground state.", "The crystal lies 22 meV per atom above another structure of this formula, one from the Materials Project in space group Ima2."]}, "run_times": {"this_property": ["r²SCAN single point with band energies, 2 runs (9 atoms, 432 k-points): 23 s (bands at 64 k-points) and 29 s (bands at 154 k-points) on 4 vCPUs (AMD EPYC).", "r²SCAN single point with band energies, 5 runs (9 atoms, 432 k-points): from 15 s (bands at 320 k-points) to 32 s (bands at 800 k-points) on 16 vCPUs (AMD EPYC), summing to 97 s.", "BoltzTraP2, band interpolation and Boltzmann transport, 4 runs (9 atoms, 6 bands): from 6 s (64 irreducible k-points) to 8 s (800 irreducible k-points) on 4 vCPUs (AMD EPYC), summing to 27 s.", "Together these used 31 vCPU-minutes."]}}